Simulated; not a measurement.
{"formula": "CoMn(PO4)2", "space_group": "P1", "property": "refractive index and optical absorption", "method": {"name": "r²SCAN+U by independent particles, moved to HSE06's gap, without excitons, local fields, phonons or spin–orbit coupling", "program": "dft", "known_error": "We have no test on magnets, and in our tests on 54 other crystals with direct gaps over 1.2 eV, it missed the refractive index measured below the gap by 3% on average."}, "notes": ["The onsets share the error of HSE06's gap. In our tests on 44 magnetic insulators of 3d metals, HSE06 missed the measured gap, mostly an edge of absorption, by 0.7 eV on average, and was usually too wide.", "Coordinates of k are in the reciprocal axes of the conventional cell.", "The remaining notes are on the crystal's structure and ground state.", "In our tests on oxides, the gap in r²SCAN with a U missed measured ones by 0.5 eV on average, and was about as often too wide as too narrow.", "r²SCAN+U can choose the wrong magnetic order, or give one to a crystal that really has none.", "With a U, an order of the d orbitals can distort a crystal far more than it really does."], "caution": "Some of these results are doubtful; see the notes after them.", "structure": {"cell": {"a": 8.272, "b": 8.354, "c": 8.419, "alpha": 119.37, "beta": 90.67, "gamma": 118.82}, "sites": [["Co", "1a", 0, 0, 0], ["Co", "1a", 0.1397, 0.7131, 0.8568], ["Co", "1a", 0.6463, 0.7164, 0.362], ["Mn", "1a", 0.2854, 0.4302, 0.7184], ["Mn", "1a", 0.5013, 0.9977, 0.4996], ["Mn", "1a", 0.781, 0.4257, 0.2148], ["P", "1a", 0.1062, 0.9318, 0.6121], ["P", "1a", 0.1877, 0.5095, 0.1108], ["P", "1a", 0.3913, 0.2144, 0.3206], ["P", "1a", 0.5953, 0.9136, 0.8108], ["P", "1a", 0.6835, 0.4969, 0.8945], ["P", "1a", 0.8941, 0.2141, 0.4017], ["O", "1a", 0.0258, 0.5366, 0.1668], ["O", "1a", 0.0565, 0.3908, 0.6029], ["O", "1a", 0.0969, 0.891, 0.7723], ["O", "1a", 0.1561, 0.1641, 0.6911], ["O", "1a", 0.1593, 0.2954, 0.0569], ["O", "1a", 0.2079, 0.5454, 0.9438], ["O", "1a", 0.2294, 0.0321, 0.124], ["O", "1a", 0.262, 0.8985, 0.535], ["O", "1a", 0.3229, 0.3284, 0.4808], ["O", "1a", 0.3905, 0.6959, 0.2748], ["O", "1a", 0.393, 0.7248, 0.7846], ["O", "1a", 0.4638, 0.0952, 0.3583], ["O", "1a", 0.5272, 0.5343, 0.8586], ["O", "1a", 0.5547, 0.4017, 0.3101], ["O", "1a", 0.5804, 0.8838, 0.6117], ["O", "1a", 0.6207, 0.1226, 0.9683], ["O", "1a", 0.6388, 0.2713, 0.7343], ["O", "1a", 0.6904, 0.5248, 0.0914], ["O", "1a", 0.7279, 0.0357, 0.4237], ["O", "1a", 0.7596, 0.887, 0.8424], ["O", "1a", 0.8383, 0.3477, 0.3714], ["O", "1a", 0.8829, 0.6721, 0.9109], ["O", "1a", 0.9074, 0.7692, 0.4546], ["O", "1a", 0.9497, 0.0843, 0.2428]], "relaxed_in": "r²SCAN+U (U = 2.3 eV on Co and 1.7 eV on Mn)", "starting_structure": "a calculated one from the Materials Project"}, "values": {"refractive_index_at_long_wavelengths": 1.97, "electronic_permittivity": 3.88, "refractive_index_at_589_nm": 2.16, "refractive_index_at_589_nm_by_polarisation": {"at 35° from c": 2.09, "at 34° from a": 2.19, "perpendicular to the ac plane": 2.21}, "birefringence_at_long_wavelengths": 0.04, "birefringence_at_589_nm": 0.128, "abbe_number": null, "onset_of_direct_absorption_at_1_per_μm_eV": 2.22, "onset_above_band_gap_eV": 0.13, "onset_of_direct_absorption_at_10_per_μm_eV": 2.62, "direct_absorption_at_589_nm_per_μm": 0, "efficiency_of_an_ideal_solar_cell_0.5_μm_thick_by_direct_absorption_percent": 16.2}, "ground_state": {"method": "r²SCAN+U", "program": "dft", "energy_above_hull_meV_per_atom": 34, "magnetic_order": "ferrimagnetic", "kind_of_order_is_decided_in_this_method": false}, "notes_on_the_results": {"notes": ["Every transition is moved up by 1.33 eV, which makes the least direct gap 2.19 eV, as in HSE06. The band gap in HSE06 is 2.09 eV, and without phonons nothing is absorbed between the two.", "The transition across r²SCAN+U's least direct gap, at a point near k = (0, 0.33, 0), is forbidden or nearly so: its Kane energy 2|p|²/m is under 0.01 eV. No transition at that point up to 3.0 eV higher has a mean Kane energy of 1 eV.", "Some polarisation reaches 1 per μm at 2.20 eV, and at 2.45 eV all of them do, a spread of 0.25 eV. The first polarisation lies at 42° from c and the last at 42° from b, 88° apart.", "Up to 9 eV, the mean ε₂, smoothed by 0.1 eV, has peaks of 1.6 at 2.6 eV, 2.9 at 3.8 eV and 2.7 at 5.0 eV.", "The mean index rises by 0.1563 from 656 to 486 nm, for an Abbe number of 7.5, which doesn't count, since the crystal absorbs at or near those wavelengths.", "Sunlight (AM1.5G) offers 12.6 mA/cm² above the band gap of 2.09 eV, of which a film 500 nm thick on a mirror, with no reflection at its front, absorbs 9.8 by direct transitions. With only the radiative loss of a perfect absorber with that gap, a film's efficiency would be 16.2%. That is as uncertain as the absorption near the edge.", "The shift exceeds the gap that it corrects, so the strength of the absorption near the edge is uncertain. Where that absorption is strong, the index is uncertain too, even at long wavelengths. In a magnet one shift for all transitions is crude, and those within an ion's own shell, which colour many such crystals, are missing.", "The remaining notes are on the crystal's structure and ground state.", "The crystal's relaxation began in space group R3 with 36 atoms in the primitive cell, and didn't keep that symmetry.", "The magnetic order is undecided, since the lowest states are too close to rank with confidence."]}, "run_times": {"this_property": ["HSE06 single point with band energies (36 atoms, 3×3×3 k-mesh, bands at 8 k-points, spin-polarised): 8.3 min on 16 vCPUs (Intel Xeon).", "r²SCAN+U single point with independent-particle optics (36 atoms, 120 k-points, 60-point k-mesh for the optics, 264 bands, k·p interpolation between the k-points, spin-polarised): 6.5 min on 16 vCPUs (Intel Xeon).", "r²SCAN+U single point with independent-particle optics (36 atoms, 120 k-points, 1 k-point for the optics, 75 empty bands, spin-polarised): 27 min on 16 vCPUs (Intel Xeon).", "Together these used 11 vCPU-hours."]}}